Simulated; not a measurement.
{"material": "Two layers of HfSe₂, parallel", "series": ["One layer on HfSe₂, parallel, on a common lattice: the upper layer changes", "HfSe₂ on one layer, parallel, on a common lattice: the lower layer changes", "Bilayers of one compound, octahedral (T), with a centre of inversion: the compound changes"], "method": "Plane-wave PAW DFT in VASP, with static nuclei and a dipole correction, for a free-standing stack. It's relaxed in r²SCAN+rVV10 at 380 eV and 12×12 k-points, and again in each of rev-vdW-DF2, optB86b-vdW and LDA, on that method's own lattice. The lattice is the lone layer's. HSE06-D3(BJ) gives single points on the r²SCAN+rVV10 structures, at 350 eV and 9×9 k-points. Levels are generalised Kohn–Sham ones, on the mesh and the lines of symmetry, or for HSE06 on its mesh and at the main method's edges and valleys. Spin–orbit coupling is left out unless it's named, and starts with spin were tried in r²SCAN+rVV10. Each layer's type of structure is assumed, and it may never have been made in that form. The whole upper layer is shifted along the cell's long diagonal, and at each shift only its mean place in the plane is held. Each stacking keeps its symmetry, which in the hollows is threefold. Barriers and stresses are read from a Fourier series through those energies and slopes. Real bilayers switch by moving their walls, so the barrier gives no coercive field. The FFT grids are set by hand, so that compared runs share them, and VASP warns wherever one is under its accurate size.", "definitions": "In the eclipsed stacking the facing anions lie over each other, and the hollow ones are a third and two thirds of the cell's long diagonal from it. A stacking's letters are its planes' sites from the bottom, with capitals for the anions and a space between layers. Two layers are parallel if the sites run the same way from the first plane of each to its second. The binding energy is against the layers alone on the same lattice, per area of one interface, and a spacing is between the facing planes of atoms.", "known_errors": ["Against measurements, r²SCAN+rVV10's mean absolute error, as a share of their mean, is 16% for the steps of BN's and four dichalcogenides' parallel stacks of 2 to 6 layers (chiefly Wang et al., arXiv:2108.07659, and Cao et al., arXiv:2407.20303; 14 values, mostly too low; 18% in changes between like cases, with 13 of 16 the right way; mark met); 2.8% for a BN bilayer's steps up to 1.7 GPa (arXiv:2609.30491; 5 values, mostly too high; 13% in changes between like cases, with 10 of 10 the right way; mark met); 6% for the splittings at K between the layers of WSe₂ (2 values; 36% in changes between like cases, with 1 of 1 the right way; mark met); 7% for bilayers' shear modes (10 values, mostly too low; 29% in changes between like cases, with 4 of 4 the right way; mark met); 6% for their breathing modes (7 values, mostly too low; 48% in changes between like cases, with 5 of 5 the right way; mark met); 51% for a shear wall's width in WS₂ (Weston et al., arXiv:1911.12664, who don't define it; 1 value, too high; mark missed); 0.3% for hexagonal layers' lattice constants, against their bulk crystals' (11 values, mostly too high; 2.2% in changes between like cases, with 53 of 53 the right way; mark met); 1.6% for the distances between layers' middles, against their bulk crystals' (13 values, mostly too high; 3.4% in changes between like cases, with 67 of 67 the right way; mark met). The marks are our own, and were set beforehand.", "Barriers and binding energies weren't checked against measurements. In an early sample of these bilayers, the bridge's energy differs from the RPA's by 6% (40 cases, and 30% at worst) in r²SCAN+rVV10, and by 77% (40 cases, mostly above, and 124% at worst) in HSE06-D3(BJ). Neither the RPA nor HSE06-D3(BJ) has its own spacings, on which that energy depends steeply.", "The LDA has no long-range dispersion. Its binding energies in an early sample of bilayers differ from r²SCAN+rVV10's by 34% (144 cases, mostly below, and 50% at worst).", "In an early sample, Quantum ESPRESSO differs from VASP by 7% (47 cases, mostly below, and at worst −9.9 against +1.9 mV) in the step, and 11% (56 cases, mostly below, and 18% at worst) in the bridge's energy. Each such percentage is the sum of the differences' sizes over the sum of the values'. A later case can differ by more than the sample's worst.", "A Janus layer's own step differs between the codes through Quantum ESPRESSO's potentials, which were made for PBE. In one MoSSe layer its step is 11% under VASP's with PseudoDojo's and 5% over with SG15's, while harder potentials move VASP's by under 2%.", "Band edges and gaps weren't checked against measurements. These methods' gaps, HSE06's included, are usually under a free layer's quasiparticle gap."], "doubts": ["Some of these results are doubtful; see the notes after them."], "layers_from_the_bottom": [{"layer": "HfSe₂", "structure": "octahedral (T)", "r²SCAN+rVV10": {"own_lattice_constant_A": 3.748, "strain_percent": 0.0, "size_of_its_own_step_V": 0.0}}], "symmetry": "The pair has a centre of inversion at every shift, so no stacking has a dipole, and it isn't a sliding ferroelectric.", "lattice_constant_A": {"r²SCAN+rVV10": 3.748, "rev-vdW-DF2": 3.734, "optB86b-vdW": 3.728, "LDA": 3.674}, "binding_energy_in_the_lower_hollow_meV_per_A2": {"r²SCAN+rVV10": 17.62, "LDA": 14.05}, "stackings": {"first hollow": {"sites": "AbC AbC", "spacing_A": {"r²SCAN+rVV10": 3.119, "rev-vdW-DF2": 3.019, "optB86b-vdW": 3.027, "LDA": 2.855}, "upward_force_left_on_the_upper_layer_eV_per_A_per_cell": {"HSE06-D3(BJ)": -0.131}, "shear_mode_of_rigid_layers_per_cm": {"r²SCAN+rVV10": 14.4, "optB86b-vdW": 15.3, "LDA": 17.2}, "breathing_mode_of_rigid_layers_per_cm": {"r²SCAN+rVV10": 27.0, "rev-vdW-DF2": 28.3, "optB86b-vdW": 28.0, "LDA": 31.9}, "gap_eV": {"r²SCAN+rVV10": 0.865, "rev-vdW-DF2": 0.418, "optB86b-vdW": 0.41, "LDA": 0.194, "HSE06": 1.217}, "valence_and_conduction_edges_against_the_vacuum_above_eV": {"r²SCAN+rVV10": [-5.879, -5.015], "rev-vdW-DF2": [-5.638, -5.22], "optB86b-vdW": [-5.59, -5.181], "LDA": [-5.529, -5.336], "HSE06": [-6.069, -4.853]}, "their_places": {"r²SCAN+rVV10": ["Γ, with 50% and 50% on the layers from the bottom", "M, with 50% and 50% on the layers from the bottom"], "rev-vdW-DF2 with spin–orbit coupling": ["Γ, with 50% and 50% on the layers from the bottom", "M, with 50% and 50% on the layers from the bottom"], "HSE06": ["Γ, with 50% and 50% on the layers from the bottom", "M, with 50% and 50% on the layers from the bottom"]}}, "second hollow": {"sites": "AbC BcA", "energy_over_the_first_hollow_meV_per_cell": {"r²SCAN+rVV10": 23.75, "LDA": 46.61, "HSE06-D3(BJ)": 39.83}, "spacing_A": {"r²SCAN+rVV10": 3.268, "rev-vdW-DF2": 3.197, "optB86b-vdW": 3.198, "LDA": 3.081}, "upward_force_left_on_the_upper_layer_eV_per_A_per_cell": {"HSE06-D3(BJ)": -0.121}, "shear_mode_of_rigid_layers_per_cm": {"r²SCAN+rVV10": 9.2, "optB86b-vdW": 8.7, "LDA": 6.9}, "breathing_mode_of_rigid_layers_per_cm": {"r²SCAN+rVV10": 25.7, "rev-vdW-DF2": 26.2, "optB86b-vdW": 26.2, "LDA": 27.0}, "gap_eV": {"r²SCAN+rVV10": 0.81, "LDA": 0.129, "HSE06": 1.155}, "valence_and_conduction_edges_against_the_vacuum_above_eV": {"r²SCAN+rVV10": [-5.87, -5.06], "LDA": [-5.517, -5.388], "HSE06": [-6.061, -4.906]}, "their_places": {"r²SCAN+rVV10": ["Γ, with 50% and 50% on the layers from the bottom", "M, with 50% and 50% on the layers from the bottom"], "rev-vdW-DF2 with spin–orbit coupling": ["Γ, with 50% and 50% on the layers from the bottom", "M, with 50% and 50% on the layers from the bottom"], "HSE06": ["Γ, with 50% and 50% on the layers from the bottom", "M, with 50% and 50% on the layers from the bottom"]}}, "bridge": {"sites": "midway between the hollows", "energy_over_the_first_hollow_meV_per_cell": {"r²SCAN+rVV10": 26.1, "LDA": 39.33, "HSE06-D3(BJ)": 43.1}, "spacing_A": {"r²SCAN+rVV10": 3.286, "LDA": 3.063}, "upward_force_left_on_the_upper_layer_eV_per_A_per_cell": {"HSE06-D3(BJ)": -0.122}}, "eclipsed": {"sites": "AbC CaB", "energy_over_the_first_hollow_meV_per_cell": {"r²SCAN+rVV10": 81.68, "LDA": 87.08, "HSE06-D3(BJ)": 137.07}, "spacing_A": {"r²SCAN+rVV10": 3.737, "rev-vdW-DF2": 3.626, "optB86b-vdW": 3.626, "LDA": 3.506}, "upward_force_left_on_the_upper_layer_eV_per_A_per_cell": {"HSE06-D3(BJ)": -0.109}}}, "sliding_between_the_hollows": {"methods_agree_on_the_lower_hollow": "yes", "barrier_from_the_lower_hollow_meV_per_cell": {"r²SCAN+rVV10": 28.23, "LDA": 47.56}, "barrier_from_the_lower_hollow_meV_per_A2": {"r²SCAN+rVV10": 2.32, "LDA": 4.068}, "barrier_from_the_higher_hollow_meV_per_cell": {"r²SCAN+rVV10": 4.47, "LDA": 0.96}, "largest_shear_stress_out_of_the_lower_hollow_MPa": {"r²SCAN+rVV10": 442.0, "LDA": 685.0}}, "r²SCAN+rVV10_along_the_long_diagonal": {"shift_from_the_eclipsed_stacking_A": [0.0, 1.082, 2.164, 2.705, 3.246, 3.787, 4.328, 5.41], "energy_meV_per_cell": [81.68, 52.71, 0.0, 12.38, 26.1, 27.46, 23.75, 56.37], "spacing_A": [3.737, 3.484, 3.119, 3.195, 3.286, 3.295, 3.268, 3.516]}, "r²SCAN+rVV10_structure_in_the_first_hollow": {"cell_A": [[3.2462, -1.8742, 0.0], [3.2462, 1.8742, 0.0], [0.0, 0.0, 24.0]], "fractional_positions": {"Se": "0.0000 0.0000 0.3051; 0.6667 0.6667 0.4350; 0.0000 0.0000 0.5650; 0.6667 0.6667 0.6949", "Hf": "0.3333 0.3333 0.3701; 0.3333 0.3333 0.6299"}}, "notes_on_the_results": {"doubts": ["In LDA the gap in the second hollow is under 0.15 eV, or closed (bands that overlap can show as a negative gap, or as a small positive one). So small a gap is rough, since the k-mesh and the smearing can move it by a few hundredths of an eV or more."]}, "run_times": ["r²SCAN+rVV10 relaxation in VASP, 6 runs (3 to 6 atoms): 72 to 398 s each on 8 vCPUs (AMD EPYC, Intel Xeon).", "r²SCAN+rVV10 relaxation in VASP, 6 runs (6 atoms): 240 to 2,441 s each on 16 vCPUs (AMD EPYC, Intel Xeon).", "r²SCAN+rVV10 single point and bands in VASP, 2 runs (6 atoms): 112 to 142 s each on 16 vCPUs (AMD EPYC, Intel Xeon).", "r²SCAN+rVV10 single points in VASP, 2 runs (6 atoms): 590 to 672 s each on 8 vCPUs (AMD EPYC).", "rev-vdW-DF2 relaxation in VASP, 10 runs (3 to 6 atoms): 47 to 549 s each on 8 vCPUs (AMD EPYC, Intel Xeon).", "rev-vdW-DF2 single point and bands in VASP, 2 runs (6 atoms): 98 to 103 s each on 8 vCPUs (AMD EPYC).", "rev-vdW-DF2 single point and bands with spin–orbit coupling in VASP, 2 runs (6 atoms): 193 to 234 s each on 16 vCPUs (AMD EPYC).", "rev-vdW-DF2 single points in VASP, 2 runs (6 atoms): 178 to 560 s each on 8 vCPUs (AMD EPYC, Intel Xeon).", "optB86b-vdW relaxation in VASP, 10 runs (3 to 6 atoms): 33 to 536 s each on 8 vCPUs (AMD EPYC).", "optB86b-vdW single point and bands in VASP, 2 runs (6 atoms): 76 to 263 s each on 8 vCPUs (AMD EPYC, Intel Xeon).", "optB86b-vdW single points in VASP, 2 runs (6 atoms): 217 to 310 s each on 8 vCPUs (AMD EPYC).", "LDA relaxation in VASP, 10 runs (3 to 6 atoms): 30 to 846 s each on 8 vCPUs (AMD EPYC, Intel Xeon).", "LDA single point and bands in VASP, 2 runs (6 atoms): 48 to 77 s each on 8 vCPUs (AMD EPYC, Intel Xeon).", "LDA single points in VASP, 2 runs (6 atoms): 304 to 317 s each on 8 vCPUs (AMD EPYC).", "HSE06-D3(BJ) single point in VASP, 4 runs (6 atoms): 681 to 1,579 s each on 32 vCPUs (AMD EPYC, Intel Xeon).", "r²SCAN+rVV10 single points with spin in VASP, 2 runs (6 atoms): 336 to 511 s each on 8 vCPUs (AMD EPYC).", "r²SCAN+rVV10 single points of the layers, together and alone, in VASP, 2 runs (6 atoms): 163 to 254 s each on 8 vCPUs (AMD EPYC)."]}